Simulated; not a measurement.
{"formula": "RbCeSe2", "space_group": "P6_3/mmc", "property": "magnetic ground state among collinear orders", "method": {"name": "r²SCAN+rVV10", "program": "dft", "known_error": "On compounds of Ce, Yb and the actinides in our tests, it told rightly whether a magnet has a net moment or is an antiferromagnet in 29 of 41, and gave moments to 30 of 43 that have no magnetic order. Its competing phases and elements may have used any of our builds. Put on one zero, their energies agreed within 0.13 meV per atom in nine of ten, but about one magnetic run in fifty ended in another state."}, "notes": ["The moments are spins alone, and a site's is that within a sphere whose radius is about 0.4 of its atom's shortest bond.", "r²SCAN leaves the 4f electron of trivalent Ce at the Fermi level, which can make an insulator a metal. A partly filled 4f shell has several states in r²SCAN, and a calculation can end in one that is up to 0.1 eV per atom above the lowest.", "The nearest spins form triangles, whose three spins can't all be opposed. So a non-collinear order, which this search leaves out, may be lower.", "The moment on Ce is the spin alone, without the orbital moment, which opposes the spin and is usually larger."], "caution": "Some of these results are doubtful; see the notes after them.", "structure": {"cell": {"a": 4.382, "c": 15.818}, "sites": [["Rb", "2c", "1/3", "2/3", 0.25], ["Ce", "2a", 0, 0, 0], ["Se", "4f", "1/3", "2/3", 0.6014]], "relaxed_in": "r²SCAN+rVV10", "starting_structure": "a calculated one from the Alexandria database"}, "values": {"magnetic_order": "antiferromagnetic", "kind_of_order_is_decided_in_this_method": false, "net_moment_μB_per_formula_unit": 0.0, "site_moments_μB": {"Ce": [1.01, -1.01]}, "list_of_orders": [{"order": "spins opposed in 2/3 of the Ce–Ce pairs at 4.38 Å and half at 7.91 Å", "energy_meV_per_magnetic_atom": -0.3}, {"order": "the ground state's order (spins opposed in 2/3 of the Ce–Ce pairs at 4.38 Å and all at 7.91 Å)", "energy_meV_per_magnetic_atom": -0.3}, {"order": "spins opposed in 2/3 of the Ce–Ce pairs at 4.38 Å and none at 7.91 Å", "energy_meV_per_magnetic_atom": -0.3}, {"order": "spins opposed in none of the Ce–Ce pairs at 4.38 Å and all at 7.91 Å", "energy_meV_per_magnetic_atom": 0.0}, {"order": "parallel spins", "energy_meV_per_magnetic_atom": 0}]}, "ground_state": {"method": "r²SCAN+rVV10", "program": "dft", "energy_above_hull_meV_per_atom": 0}, "notes_on_the_results": {"notes": ["By their coarse meshes of k-points, the list's energies can be several meV off.", "The lowest orders that were compared lie within 1 meV per magnetic atom of each other, so in this method the crystal would order only below about 10 K, if at all, unless other pairs of spins couple more strongly.", "The magnetic order is undecided, since the lowest states are too close to rank with confidence. One of them has a net moment of 1.0 μB per formula unit, and the values are for another. Spins are opposed in 2/3 of the Ce–Ce pairs at 4.38 Å. The spins form alternating (102) layers, 3.4 Å apart.", "This is the lowest state found from seven collinear starts. The list's distances and energies, per Ce, are from rougher runs with fewer k-points, on the structure relaxed from parallel spins. With the full k-points, and relaxed only where that promised a gain, this state lies 0.3 meV per Ce below parallel spins. Relaxing this order promised next to no gain, so its structure is the one to which the parallel start relaxed. The list leaves out further states, from 0.0 up.", "Beside the open 4f shell of trivalent Ce, the gap in r²SCAN+rVV10 usually opens at the 4f levels, and one of this size was typically a third of HSE06's in our tests."]}}